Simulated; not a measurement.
{"material": "amorphous Mg₅₇Si₃₆Ti₇ oxynitride with 10% N", "family": "silicate, aluminate and oxynitride glasses", "design": {"Al": 0, "Mg": 57, "Sr": 0, "La": 0, "Y": 0, "Sc": 0, "Ta": 0, "Ti": 7, "nitrogen": 10}, "nominal_atomic_percent": {"Mg": 24.13, "Si": 15.24, "Ti": 2.96, "O": 51.9, "N": 5.77}, "method": "A learned potential (a NEP fitted to r²SCAN) cooled 16 melts of about 400 atoms from 3790 K at 7 K/ps in LAMMPS. Anions were kept from pairing in the melts, and any percentage of N in the name is of the anions. The densities and neighbours are the potential's, at 300 K, over the 16 that stayed amorphous. The mean coordination counts the anions around a cation, which lie within 2.7 Å of Mg, 2.1 Å of Si and 2.55 Å of Ti, or 0.1 Å more for nitrogen. The neighbours are counted in the same way. The rest are means over small cells, which the potential quenched faster. r²SCAN in the DFT code relaxed the atoms without spin, in a cell whose volume the potential had set, and HSE06 was run on the result. A gap lies between a cell's highest filled and lowest empty levels at Γ, so tail and defect states count. The formation energy is from the elements' crystals and O₂ and N₂ molecules, with no correction. The quench is many orders of magnitude faster than any real melt's, and the glass has no hydrogen or pores, so a deposited film may be denser or lighter. This composition may crystallise, unmix or lose nitrogen when it is really melted.", "check_against_measurements": {"summary": "This method's density was compared with 56 measurements on bulk silicate, aluminate and oxynitride glasses, of which 23 were new after the potential's last refit. It was 4% low on average and 11% low at worst, in the only glass with Ta, and a change between two glasses was off by 3.7% (root mean square). Only one glass had Ti, and every one with nitrogen also had Mg, Sr, Sc, Y or La. The number density is the same quantity over the known mean mass, so it has the same errors. No deposited film was compared, and nor was any gap, formation energy or coordination number.", "properties": {"density": {"bar": "met", "least_change_taken_as_resolved": "8%"}, "number density": {"bar": "met", "least_change_taken_as_resolved": "8%"}}}, "density_g_per_cm3": {"mean": 2.853, "standard_error": 0.006}, "atoms_per_nm3": {"mean": 83.107, "standard_error": 0.174}, "mean_coordination": {"mean": 4.588, "standard_error": 0.008}, "formation_energy_ev_per_atom": {"mean": -2.752, "standard_error": 0.01}, "r2scan_gap_ev": {"mean": 3.041, "standard_error": 0.133}, "hse06_gap_ev": {"mean": 4.26, "standard_error": 0.137}, "each_glass_density_g_per_cm3": [2.88, 2.865, 2.878, 2.851, 2.842, 2.842, 2.886, 2.835, 2.849, 2.823, 2.827, 2.829, 2.817, 2.876, 2.887, 2.869], "neighbours": {"Mg": {"O": {"number": 4.55, "distance_angstrom": 2.093}, "N": {"number": 0.364, "distance_angstrom": 2.218}}, "Si": {"O": {"number": 3.325, "distance_angstrom": 1.643}, "N": {"number": 0.677, "distance_angstrom": 1.711}}, "Ti": {"O": {"number": 4.132, "distance_angstrom": 1.948}, "N": {"number": 0.811, "distance_angstrom": 1.992}}}, "small_cells": {"asked": 6, "relaxed": 6, "with_hse06": 6, "whose_relaxation_ended_early": 0, "with_crystalline_order": 0}, "run_times": ["a learned potential's quench at 7 K/ps in LAMMPS, 4 melts to a run, 4 runs (397 to 404 atoms): 4,209 to 4,216 s each on 4 vCPUs (AMD EPYC).", "a learned potential's quench of 6 small cells in LAMMPS (78 atoms): 285 s on 4 vCPUs (AMD EPYC).", "r²SCAN relaxation, 6 runs (78 to 80 atoms): 19 to 52 s each on 16 vCPUs (AMD EPYC).", "r²SCAN single point, 6 runs (78 to 80 atoms): 5 to 9 s each on 16 vCPUs (AMD EPYC).", "HSE06 single point, 6 runs (78 to 80 atoms): 14 to 37 s each on 16 vCPUs (AMD EPYC, Intel Xeon)."]}